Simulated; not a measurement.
{"formula": "KScPuCl6", "space_group": "P-31c", "property": "electric field gradients and quadrupole couplings", "method": {"name": "r²SCAN+U (U = 1 eV on Pu)", "program": "dft", "known_error": "In our tests on 74 crystals, none a known magnet or with a U, 83 quadrupole couplings lay typically 10% from the measured ones, but small ones can be far off, and in four salts with nearly degenerate d orbitals Fe's Mössbauer splittings were mostly 1.6 to 3 times too large."}, "notes": ["The gradients are for atoms at rest. Vzz is the tensor's principal value of largest size. A coupling is the size of eQVzz/h, for the isotope's tabulated quadrupole moment Q (Stone, IAEA, INDC(NDS)-0833, 2021).", "Spin–orbit coupling is left out, which can move the gradients at and beside Pu. In our tests it moved some heavy elements' by next to nothing, and Bi's in Bi₂Se₃ by over half.", "The gradients are those of the magnetic state, whose order, uneven filling of the orbitals or slight distortion can give a site a gradient or an asymmetry that the structure's symmetry forbids. Where it makes a site's atoms differ, the largest is given. An NQR line leaves out the hyperfine field of that order, which would split it.", "The remaining notes are on the crystal's structure and ground state.", "The ground state's two gaps alone don't show whether spin–orbit coupling has inverted the bands.", "With spin–orbit coupling a gap in r²SCAN+U is usually too narrow, unless the bands are inverted, so it needn't be nearer the real one than the gap without.", "r²SCAN+U can choose the wrong magnetic order, or give one to a crystal that really has none."], "caution": "Some of these results are doubtful; see the notes after them.", "structure": {"cell": {"a": 7.022, "c": 13.131}, "sites": [["K", "2b", 0, 0, 0], ["Sc", "2c", "1/3", "2/3", 0.25], ["Pu", "2d", "2/3", "1/3", 0.25], ["Cl", "12i", 0.0346, 0.3806, 0.1387]], "relaxed_in": "r²SCAN+U (U = 1 eV on Pu)", "starting_structure": "a calculated one from the Alexandria database"}, "values": {"sites": {"K": {"Vzz_1e21_V_per_m2": -0.182, "asymmetry": 0.13, "isotope": "39K", "quadrupole_coupling_size_MHz": 0.265, "highest_NQR_line_MHz": 0.133}, "Sc": {"Vzz_1e21_V_per_m2": -0.81, "asymmetry": 0.33, "isotope": "45Sc", "quadrupole_coupling_size_MHz": 4.29, "highest_NQR_line_MHz": 0.909}, "Pu": {"Vzz_1e21_V_per_m2": null}, "Cl": {"Vzz_1e21_V_per_m2": -4.4, "asymmetry": 0.9, "isotope": "35Cl", "quadrupole_coupling_size_MHz": 8.69, "highest_NQR_line_MHz": 4.89}}}, "ground_state": {"method": "r²SCAN+U", "program": "dft", "energy_above_hull_meV_per_atom": 18, "magnetic_order": "ferromagnetic", "kind_of_order_is_decided_in_this_method": false}, "notes_on_the_results": {"notes": ["In 10²¹ V/m², Vzz comes out as +14.3 (asymmetry 0.17) at Pu. That isn't given as a value, since the f shell may be partly filled, and this calculation can't be relied on for which of its orbitals are filled.", "By Löwdin's projections, Cl's p orbital along the axis of Vzz holds 1.88 electrons, and the two across it 1.81 each on average. These counts move charge from anions to cations, so they compare only between sites with like neighbours, and to about 0.03 electron. In our tests an imbalance of under 0.2 electron followed the gradient poorly.", "Where the asymmetry is near 1, Vzz's sign and axis say little.", "The remaining notes are on the crystal's structure and ground state.", "The ground state's moments on plutonium are the spins alone, without the orbital moments that spin–orbit coupling brings. The real moments on plutonium, and their order, may be quite different, or they may vanish.", "The magnetic order is undecided, since the lowest states are too close to rank with confidence.", "In its magnetic order, a distortion strains the crystal by up to 0.3% and shifts atoms by up to 0.02 Å, which is averaged out in the structure that is given.", "The electrons with a U may settle in several states, and this is the lowest that a search found in this cell."]}, "run_times": {"this_property": ["r²SCAN+U single point with electric field gradients (18 atoms, 75 k-points, spin-polarised): 65 s on 16 vCPUs (Intel Xeon).", "r²SCAN+U single point (18 atoms, 75 k-points, spin-polarised): 91 s on 16 vCPUs (Intel Xeon).", "Together these used 42 vCPU-minutes."]}}